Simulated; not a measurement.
{"formula": "Sr5Si7", "space_group": "P-62m", "property": "electric field gradients and quadrupole couplings", "method": {"name": "r²SCAN", "program": "dft", "known_error": "In our tests on 74 crystals, 83 quadrupole couplings of various elements lay typically 10% from the measured ones, and within 25% four times in five, though small ones can be far off."}, "notes": ["The gradients are for atoms at rest. Vzz is the tensor's principal value of largest size. A coupling is the size of eQVzz/h, for the isotope's tabulated quadrupole moment Q (Stone, IAEA, INDC(NDS)-0833, 2021). A site's number counts its element's sites in the structure's order."], "caution": "Some of these results are doubtful; see the notes after them.", "structure": {"cell": {"a": 9.282, "c": 4.097}, "sites": [["Sr", "2c", "1/3", "2/3", 0], ["Sr", "3g", 0.2598, 0, 0.5], ["Si", "1a", 0, 0, 0], ["Si", "3f", 0.7381, 0, 0], ["Si", "3g", 0.5949, 0, 0.5]], "relaxed_in": "r²SCAN", "starting_structure": "a calculated one, made by putting other elements into a structure from the Materials Project or the Crystallography Open Database and relaxing it with the learned potential PET-OMat"}, "values": {"sites": {"Sr1": {"Vzz_1e21_V_per_m2": -3.12, "asymmetry": 0.0, "Vzz_axis": "along c", "isotope": "87Sr", "quadrupole_coupling_size_MHz": 23.0, "highest_NQR_line_MHz": 3.83}, "Sr2": {"Vzz_1e21_V_per_m2": -1.41, "asymmetry": 0.86, "Vzz_axis": "at right angles to c (towards a neighbouring Si)", "isotope": "87Sr", "quadrupole_coupling_size_MHz": 10.4, "highest_NQR_line_MHz": 1.62}, "Si1": {"Vzz_1e21_V_per_m2": -6.35, "asymmetry": 0.0}, "Si2": {"Vzz_1e21_V_per_m2": -3.7, "asymmetry": 0.33}, "Si3": {"Vzz_1e21_V_per_m2": 3.35, "asymmetry": 0.65}}}, "ground_state": {"method": "r²SCAN", "program": "dft", "energy_above_hull_meV_per_atom": 19, "magnetic_order": "none"}, "notes_on_the_results": {"notes": ["At Si1, Si2 and Si3, a coarser mesh of k-points may change the gradient by up to a quarter, or by 0.04 × 10²¹ V/m² where it is small.", "Where the asymmetry is near 1, Vzz's sign and axis say little."]}, "run_times": {"this_property": ["r²SCAN single point with electric field gradients (12 atoms, 784 k-points): 12 s on 16 vCPUs (AMD EPYC).", "r²SCAN single point with electric field gradients (12 atoms, 324 k-points): 18 s on 4 vCPUs (AMD EPYC).", "Together these used 4.4 vCPU-minutes."]}}